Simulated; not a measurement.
{"formula": "ThOs2", "space_group": "Fd-3m", "property": "relaxed structure and formation energy", "method": {"name": "r²SCAN", "program": "our DFT code", "known_error": "On alloys and other crystals with few anions or none in our tests, it missed measured formation enthalpies by 0.05 eV per atom and volumes by 1.5% on average. Its competing phases and elements may have used one too. Put on one zero, their energies agreed within 0.13 meV per atom in nine of ten, but about one magnetic run in fifty ended in another state."}, "notes": ["A learned potential took the relaxation's first steps, and DFT finished it. No distortion of lower symmetry was looked for, except any that an order of spins or orbitals brings, so the crystal may be unstable against one.", "The hull is built from a list of measured and predicted phases of these elements, in the same method. Most of those were relaxed by a learned potential and then loosely by DFT, which in a few left the potential's cell as it was.", "In our tests the cohesive energies of 22 transition metals missed by 0.4 eV per atom on average, and a compound carries its elements' errors in proportion.", "In our tests the cohesive energies of Th to Cm missed by up to 1 eV per atom.", "The states at the Fermi level are averaged over about 0.1 eV.", "The formation energy is relative to fcc Th and hcp Os.", "A real form can lie above another if it is made at high pressure or temperature. DFT can also misrank two forms, as r²SCAN puts rutile above anatase, and hcp Co above bcc.", "Thorium has no stable isotope, so this crystal is radioactive."], "caution": "Some of these results are doubtful; see the notes after them.", "structure": {"origin_choice": 2, "cell": {"a": 7.693}, "sites": [["Th", "8a", 0.125, 0.125, 0.125], ["Os", "16d", 0.5, 0.5, 0.5]], "relaxed_in": "r²SCAN", "before_relaxation": {"source": "a measured one from the Crystallography Open Database", "space_group": "Fd-3m", "origin_choice": 2, "cell": {"a": 7.703}, "sites": [["Th", "8a", 0.125, 0.125, 0.125], ["Os", "16d", 0.5, 0.5, 0.5]]}}, "values": {"formation_energy_eV_per_atom": -0.246, "energy_above_hull_meV_per_atom": 9, "cohesive_energy_eV_per_atom": 7.64, "band_gap_eV": 0.0, "states_at_fermi_level_per_eV_per_atom": 0.77, "unenhanced_sommerfeld_coefficient_mJ_per_K2_per_mol_of_atoms": 1.8, "density_g_per_cm3": 17.87, "volume_Å3_per_atom": 18.97, "magnetic_order": "none", "formation_energy_with_spin_orbit_eV_per_atom": -0.291, "band_gap_with_spin_orbit_eV": 0.0, "states_at_fermi_level_with_spin_orbit_per_eV_per_atom": null, "dimensions_of_bonding": 3, "is_polar": false, "nearest_neighbours_Å": {"Os–Os": 2.72, "Th–Os": 3.19}, "neighbours": {"Th": "12 Os at 3.19 Å and 4 Th at 3.33 Å", "Os": "6 Os at 2.72 Å and 6 Th at 3.19 Å [icosahedron]"}, "lowest_mixture_of_other_formulas": [{"formula": "Th6Os5", "space_group": "P-31m", "share_of_atoms": 0.611, "formation_energy_eV_per_atom": -0.346, "structure_is_from": "our own calculations"}, {"formula": "Os", "share_of_atoms": 0.389}], "energy_above_that_mixture_meV_per_atom": -34}, "measured": ["Measured at an unlisted temperature: a = 7.703 Å (Thomson, Journal of the Less-Common Metals 27, 293, 1972; COD 1539218). The relaxed volume is 0.4% smaller.", "Measured: volume 19.04 Å³/atom (diffraction)."], "notes_on_the_results": {"notes": ["The values with spin–orbit coupling rest on a further run, with no atom moved. All the others leave it out. In our tests on ThN and ThTe, the coupling raised the formation energy by 0.01 eV per atom in our DFT code, but by 0.06 and 0.03 in VASP. The states vary steeply with energy near the Fermi level, so their average can be far from the density at that level itself.", "The crystal lies 9 meV per atom above another structure of this formula, one built by analogy with a form of ThRe₂, in space group P6_3/mmc. That structure has a formation energy of −0.255 eV per atom and 19.0 Å³ per atom, and is listed with 12 atoms in its primitive cell. On its own mesh of k-points, that structure's gap is zero in r²SCAN.", "The relaxed crystal is itself among the listed phases, one from the Materials Project, and the Materials Project or the COD lists a sample in its space group.", "No lower state came from starting with parallel spins."]}, "run_times": {"relaxation_and_ground_state": ["Our DFT code, r²SCAN single point, 5 runs (6 atoms): from 5 s (7×7×7 k-mesh, light settings) to 9 s (7×7×7 k-mesh, spin-polarised, light settings) on 4 vCPUs (AMD EPYC), summing to 40 s.", "Our DFT code, r²SCAN relaxation (6 atoms, 7×7×7 k-mesh, 3 steps): 13 s on 4 vCPUs (AMD EPYC).", "Our DFT code, r²SCAN single point with band energies (6 atoms, 7×7×7 k-mesh, bands at 72 k-points): 19 s on 4 vCPUs (AMD EPYC).", "Our DFT code, r²SCAN single point with density of states (6 atoms, 6×6×6 k-mesh, 12×12×12 k-mesh for the density of states): 9 s on 4 vCPUs (AMD EPYC).", "Our DFT code, r²SCAN+SOC single point with density of states (6 atoms, 6×6×6 k-mesh, 12×12×12 k-mesh for the density of states): 8 s on 16 vCPUs (AMD EPYC).", "Together these used 7.5 vCPU-minutes."]}}